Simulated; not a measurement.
{"material": "amorphous Ca₀.₅Ti₀.₅O₁.₀₉N₀.₂₇ on 4H-SiC", "family": "amorphous insulators on GaN and silicon carbide", "design": {"channel": "4H-SiC", "host": "Ti", "guest": "Ca", "share": 0.5, "nitrogen": 0.2}, "what": "one cell of amorphous Ca₀.₅Ti₀.₅O₁.₀₉N₀.₂₇", "formula": "Ca23Ti23N12O51", "method": "Quenched from the melt with the learned potential PET-MAD, which also gave the vibrations, and relaxed with its cell in r²SCAN (our DFT code). The gap with vibrations is from one snapshot, so its difference from the gap at rest is noisy. A gap is at Γ. It passes over one filled level for every 20 anions, and up to as many empty ones that are spread over fewer than ten atoms. The optical permittivity is from r²SCAN in VASP.", "check_against_measurements": {"summary": "Barriers for holes were compared with 18 photoemission values from three groups, mostly of simple oxides on GaN. A change of insulator within one group's values was 0.63 eV off, against 1.03 eV for predicting no change, but among the metal oxides alone it was hardly better than predicting no change. Barriers for electrons failed the same check (1.6 eV off, no better than no change), and oxynitrides, the interface's own dipole and the other properties are unchecked.", "properties": {"barrier for holes": {"bar": "missed, with an error in a change of 0.63 eV, where 0.5 was allowed and predicting no change gives 1.03", "least_change_taken_as_resolved": "0.65 eV"}}, "failed": {"barrier for electrons": "an error in a change of 1.63 eV, against a bar of 0.50 and 1.60 for predicting no change"}}, "known_limit": "Against 12 measured cases on GaN and SiC, ten of this method's conduction edges were within about 0.8 eV, as often high as low. MgO's was about 3 eV too low, and that of an oxide of Al and Ti 1.5 eV too high. So a change in the barrier for electrons between insulators was no better than predicting none.", "caveats": ["By our own rule, a cell is partly crystallised if its cations' strongest Bragg peak is over half a perfect crystal's. Glassy ones have 0.15 to 0.4 of it, and some lie between.", "The hybrid's gaps of these glasses can miss those of real films by about 2 eV either way. Silica's is 9.9 eV against a measured 8.9 (Afanas'ev and Stesmans, 2000), and MgO's barriers on GaN are 2.3 eV for holes and 0.1 for electrons, against a measured 1.2 and 2.8 (Supardan and colleagues, 2019)."], "quench_ps": 14.1, "partly_crystallised": false, "density_g_cm3": 3.084, "optical_permittivity_zz": 3.985, "gap_ev": {"r2scan": 3.136, "hse06": 4.037, "dielectric_dependent_pbe0": 4.799, "dielectric_dependent_pbe0_with_vibrations": 4.842}, "cations": {"Ca": {"anions_around": 5.522, "median_bond_angstrom": 2.378}, "Ti": {"anions_around": 4.826, "median_bond_angstrom": 1.908}}, "largest_force_left_ev_angstrom": 0.028, "structure_from_learned_potential": {"lattice_angstrom": [[11.753, 0.0, 0.0], [0.0, 11.753, 0.0], [0.0, 0.0, 11.753]], "sites_fractional": [["Ca", 0.1113, 0.9677, 0.9577], ["O", 0.4068, 0.0592, 0.2713], ["O", 0.195, 0.5743, 0.781], ["Ti", 0.9191, 0.8102, 0.781], ["Ti", 0.965, 0.1407, 0.1497], ["O", 0.3391, 0.3086, 0.2225], ["N", 0.4196, 0.7965, 0.6912], ["Ti", 0.4375, 0.95, 0.754], ["Ti", 0.1811, 0.7665, 0.4709], ["O", 0.6097, 0.4571, 0.814], ["O", 0.9727, 0.0856, 0.0083], ["O", 0.4224, 0.127, 0.5037], ["N", 0.3432, 0.3512, 0.489], ["Ti", 0.6549, 0.816, 0.3371], ["O", 0.0573, 0.4724, 0.3689], ["Ca", 0.7888, 0.6306, 0.0672], ["Ti", 0.954, 0.3603, 0.7383], ["Ti", 0.5162, 0.6938, 0.0988], ["O", 0.6222, 0.6811, 0.9834], ["O", 0.5727, 0.9425, 0.6282], ["N", 0.8558, 0.5848, 0.433], ["O", 0.7829, 0.8312, 0.432], ["N", 0.452, 0.8252, 0.161], ["Ti", 0.0496, 0.6136, 0.3003], ["Ca", 0.0134, 0.2049, 0.526], ["O", 0.3366, 0.2254, 0.9662], ["Ca", 0.1075, 0.0063, 0.6663], ["O", 0.4724, 0.538, 0.4052], ["N", 0.2883, 0.3341, 0.7508], ["O", 0.9748, 0.0193, 0.52], ["N", 0.0297, 0.7527, 0.3929], ["Ti", 0.4377, 0.4001, 0.7599], ["Ca", 0.0094, 0.9584, 0.3455], ["Ca", 0.2498, 0.6421, 0.0704], ["Ti", 0.3532, 0.8712, 0.0026], ["Ca", 0.2218, 0.4819, 0.605], ["Ca", 0.2724, 0.1456, 0.1531], ["O", 0.4016, 0.7216, 0.9691], ["O", 0.2801, 0.8444, 0.3873], ["Ti", 0.4943, 0.9766, 0.1749], ["O", 0.7435, 0.1653, 0.5092], ["Ca", 0.3826, 0.6893, 0.3316], ["O", 0.3076, 0.9163, 0.8555], ["O", 0.5401, 0.7795, 0.4416], ["Ti", 0.7303, 0.2747, 0.4002], ["Ca", 0.5262, 0.1361, 0.9476], ["O", 0.8674, 0.0464, 0.245], ["O", 0.5353, 0.9536, 0.8667], ["O", 0.4297, 0.5782, 0.1534], ["Ca", 0.4638, 0.2298, 0.3469], ["Ca", 0.6847, 0.8348, 0.8718], ["O", 0.1829, 0.4748, 0.014], ["Ca", 0.2603, 0.4407, 0.3282], ["O", 0.3811, 0.1067, 0.7439], ["N", 0.6544, 0.209, 0.2651], ["Ca", 0.4934, 0.636, 0.824], ["O", 0.622, 0.0328, 0.0842], ["O", 0.9, 0.7263, 0.64], ["O", 0.7887, 0.1897, 0.087], ["O", 0.689, 0.2285, 0.8465], ["Ti", 0.6969, 0.3719, 0.907], ["Ca", 0.2273, 0.7631, 0.762], ["O", 0.3935, 0.0196, 0.0522], ["Ti", 0.4767, 0.4318, 0.5177], ["N", 0.893, 0.328, 0.4178], ["Ti", 0.7148, 0.0734, 0.2079], ["O", 0.8461, 0.4113, 0.8484], ["Ti", 0.9202, 0.4535, 0.5072], ["Ca", 0.7809, 0.5872, 0.7456], ["N", 0.625, 0.9593, 0.2932], ["Ti", 0.2162, 0.4511, 0.8642], ["O", 0.7673, 0.4354, 0.0418], ["O", 0.9204, 0.2162, 0.7121], ["O", 0.4313, 0.5159, 0.6573], ["Ca", 0.789, 0.9906, 0.5706], ["O", 0.4979, 0.2992, 0.6582], ["Ca", 0.85, 0.1168, 0.8693], ["Ca", 0.4041, 0.3926, 0.067], ["O", 0.0702, 0.3731, 0.8442], ["Ca", 0.6634, 0.5384, 0.3575], ["N", 0.8562, 0.7188, 0.8871], ["Ca", 0.4272, 0.9578, 0.4358], ["O", 0.8304, 0.4328, 0.6347], ["O", 0.196, 0.1636, 0.5854], ["O", 0.0629, 0.8599, 0.8128], ["O", 0.1464, 0.1091, 0.8356], ["Ti", 0.9275, 0.4049, 0.2712], ["O", 0.2404, 0.6253, 0.4796], ["O", 0.8252, 0.9422, 0.7741], ["Ti", 0.5505, 0.7916, 0.6113], ["O", 0.6401, 0.7137, 0.7135], ["O", 0.3843, 0.4788, 0.8935], ["O", 0.5863, 0.3165, 0.0345], ["N", 0.9819, 0.3039, 0.1718], ["Ti", 0.8942, 0.7257, 0.4817], ["O", 0.2169, 0.8368, 0.0541], ["N", 0.6206, 0.3665, 0.4644], ["Ca", 0.6878, 0.2837, 0.6505], ["O", 0.1716, 0.8404, 0.6017], ["O", 0.1923, 0.6198, 0.2486], ["Ca", 0.9856, 0.4247, 0.0114], ["O", 0.9538, 0.5585, 0.1844], ["O", 0.0419, 0.4035, 0.6048], ["O", 0.762, 0.4066, 0.2586], ["Ti", 0.2734, 0.1884, 0.8301], ["O", 0.6544, 0.698, 0.2246], ["Ti", 0.7082, 0.3089, 0.1386], ["Ti", 0.341, 0.219, 0.5894], ["O", 0.0941, 0.0802, 0.2108]]}, "structure_after_r2scan": {"lattice_angstrom": [[11.442, -0.159, -0.123], [-0.159, 11.871, 0.143], [-0.123, 0.143, 11.924]], "sites_fractional": [["Ca", 0.1105, 0.9685, 0.9525], ["O", 0.3993, 0.0614, 0.2721], ["O", 0.1968, 0.5692, 0.7742], ["Ti", 0.9187, 0.8079, 0.7774], ["Ti", 0.9591, 0.1408, 0.1496], ["O", 0.3401, 0.3103, 0.2182], ["N", 0.4204, 0.7939, 0.7072], ["Ti", 0.439, 0.9511, 0.7593], ["Ti", 0.1846, 0.7755, 0.4772], ["O", 0.6149, 0.4587, 0.8146], ["O", 0.98, 0.0928, 0.0098], ["O", 0.4239, 0.1307, 0.506], ["N", 0.3415, 0.3504, 0.4855], ["Ti", 0.649, 0.8165, 0.3458], ["O", 0.06, 0.4763, 0.3751], ["Ca", 0.7992, 0.6249, 0.0595], ["Ti", 0.9572, 0.3582, 0.7337], ["Ti", 0.5137, 0.6943, 0.1045], ["O", 0.6245, 0.6854, 0.9935], ["O", 0.5686, 0.9434, 0.629], ["N", 0.8556, 0.5878, 0.4334], ["O", 0.7825, 0.8327, 0.4384], ["N", 0.4388, 0.8212, 0.1602], ["Ti", 0.0526, 0.6183, 0.3092], ["Ca", 0.0101, 0.2059, 0.5274], ["O", 0.3336, 0.2256, 0.9624], ["Ca", 0.1095, 0.004, 0.6654], ["O", 0.4656, 0.5361, 0.3999], ["N", 0.2921, 0.3358, 0.7453], ["O", 0.9733, 0.021, 0.5216], ["N", 0.031, 0.7583, 0.3947], ["Ti", 0.4462, 0.4041, 0.7535], ["Ca", 0.0109, 0.9639, 0.3503], ["Ca", 0.2423, 0.6367, 0.0736], ["Ti", 0.3455, 0.8642, 0.0058], ["Ca", 0.2267, 0.4863, 0.6], ["Ca", 0.2682, 0.1487, 0.1509], ["O", 0.397, 0.7188, 0.9715], ["O", 0.284, 0.8525, 0.3905], ["Ti", 0.4795, 0.9739, 0.1784], ["O", 0.7417, 0.1638, 0.5073], ["Ca", 0.3779, 0.6956, 0.3358], ["O", 0.3086, 0.9153, 0.8566], ["O", 0.5343, 0.7806, 0.4513], ["Ti", 0.729, 0.2738, 0.3996], ["Ca", 0.5238, 0.134, 0.9496], ["O", 0.864, 0.038, 0.2418], ["O", 0.5449, 0.9597, 0.8671], ["O", 0.4283, 0.5728, 0.1521], ["Ca", 0.4605, 0.2305, 0.3456], ["Ca", 0.687, 0.8319, 0.8731], ["O", 0.1884, 0.4698, 0.0076], ["Ca", 0.2719, 0.4437, 0.3208], ["O", 0.3837, 0.1089, 0.7496], ["N", 0.6572, 0.2096, 0.263], ["Ca", 0.4956, 0.6364, 0.8337], ["O", 0.608, 0.0307, 0.0921], ["O", 0.9065, 0.7225, 0.6405], ["O", 0.7851, 0.1781, 0.0859], ["O", 0.6897, 0.2269, 0.8461], ["Ti", 0.702, 0.3678, 0.905], ["Ca", 0.2246, 0.7601, 0.768], ["O", 0.3772, 0.0151, 0.0543], ["Ti", 0.4784, 0.4321, 0.5139], ["N", 0.891, 0.3331, 0.4162], ["Ti", 0.7077, 0.0714, 0.211], ["O", 0.8529, 0.4092, 0.8429], ["Ti", 0.9229, 0.4559, 0.5045], ["Ca", 0.7826, 0.5825, 0.7419], ["N", 0.6152, 0.9586, 0.3006], ["Ti", 0.2227, 0.4479, 0.8587], ["O", 0.7817, 0.4308, 0.0348], ["O", 0.9115, 0.217, 0.7067], ["O", 0.4379, 0.518, 0.6498], ["Ca", 0.7849, 0.9904, 0.5704], ["O", 0.5027, 0.3035, 0.6558], ["Ca", 0.8538, 0.1141, 0.8647], ["Ca", 0.4062, 0.3927, 0.0628], ["O", 0.0765, 0.3606, 0.8415], ["Ca", 0.6597, 0.5371, 0.3488], ["N", 0.8584, 0.7147, 0.8845], ["Ca", 0.437, 0.9649, 0.4396], ["O", 0.832, 0.4332, 0.6311], ["O", 0.1952, 0.1643, 0.5892], ["O", 0.0644, 0.8618, 0.8094], ["O", 0.1402, 0.1077, 0.8277], ["Ti", 0.9252, 0.4106, 0.2692], ["O", 0.24, 0.6356, 0.4831], ["O", 0.8271, 0.9394, 0.7728], ["Ti", 0.546, 0.7921, 0.6196], ["O", 0.6441, 0.7152, 0.7167], ["O", 0.3926, 0.4748, 0.8878], ["O", 0.5925, 0.315, 0.0325], ["N", 0.9676, 0.3056, 0.174], ["Ti", 0.8951, 0.7269, 0.4838], ["O", 0.2023, 0.8244, 0.0436], ["N", 0.6191, 0.3653, 0.4586], ["Ca", 0.6945, 0.2781, 0.648], ["O", 0.1797, 0.8451, 0.6067], ["O", 0.1966, 0.6231, 0.2526], ["Ca", 0.9906, 0.4117, 0.0033], ["O", 0.9562, 0.5649, 0.1912], ["O", 0.0459, 0.4018, 0.6037], ["O", 0.7583, 0.4135, 0.251], ["Ti", 0.2709, 0.1907, 0.8252], ["O", 0.6424, 0.703, 0.2358], ["Ti", 0.7194, 0.3055, 0.1359], ["Ti", 0.3442, 0.2202, 0.59], ["O", 0.0907, 0.0902, 0.2201]]}, "run_times": ["r²SCAN and HSE06 on the channel's crystal in our DFT code (8 atoms): 8 s on 16 vCPUs (Intel Xeon).", "melt, quench and vibrations of the glass with PET-MAD, 6 runs (109 atoms): 1,620 to 3,304 s each on 4 vCPUs (AMD EPYC).", "r²SCAN relaxation of the glass in our DFT code, 6 runs (109 atoms): 229 to 858 s each on 16 vCPUs (Intel Xeon).", "levels of the glass in our DFT code, once with HSE06 and twice with dielectric-dependent PBE0, 6 runs (109 atoms): 409 to 822 s each on 16 vCPUs (Intel Xeon).", "melt and quench of the insulator on the channel with PET-MAD, 10 runs (283 atoms): 1,119 to 1,711 s each on 16 vCPUs (AMD EPYC).", "r²SCAN relaxation of the stack in our DFT code, 10 runs (379 atoms): 227 to 653 s each on 16 vCPUs (Intel Xeon)."]}